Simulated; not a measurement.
{"formula": "Pr(HPO3)(H2PO2)·2H2O", "space_group": "P2_12_12_1", "property": "surface energy and band edges", "of": {"face": "(0 0 1)", "termination": "H, with H at 0.10 Å and H at 0.36 Å beneath it as cut"}, "method": {"name": "r²SCAN+rVV10 on a slab, with HSE06 for the band edges that are marked so", "program": "our DFT code", "known_error": "In our tests on ten faces, ionisation energies were on average 0.4 eV off in HSE06 and 0.8 in r²SCAN, and up to 1.1 and 1.7 too low (MgO), and seven faces' affinities 0.3 and 0.4 eV off on average, and up to 0.9 and 1.2; the surface energy is untested."}, "notes": ["Layers, chains or molecules can stay where the learned potential left them, with forces under the limit, so the outer atoms' moves are unsure.", "The cut breaks only hydrogen bonds, 4.2 H···O (1.76 Å) per nm², for the two new faces together.", "The band edges leave out the 4f levels of Pr, which may really lie in the gap and set the ionisation energy or the affinity.", "The slab is bare and stoichiometric. A learned potential (PET-OMat) chose its cut and starting positions, from which r²SCAN+rVV10 relaxed it, with its middle held. A reconstruction may have been missed.", "The remaining notes are on the crystal's structure and ground state.", "Pr is calculated as trivalent, with its 4f electrons held in the core, so their moment and levels are left out. Its PAW file is pslibrary's, regenerated with an added f projector that was set by agreement with VASP.", "Pr's filled 4f level can really lie above the anions' bands, and narrow the gap greatly.", "The gap in r²SCAN+rVV10 is usually too narrow, unless a real 4f level lies inside it."], "values": {"surface_energy_J_per_m2": 0.18, "cleavage_energy_meV_per_A2": 22.5, "ionisation_energy_eV": 6.54, "electron_affinity_eV": 0.59, "ionisation_energy_hse06_eV": 7.28, "electron_affinity_hse06_eV": 0.13, "tensile_surface_stress_averaged_over_directions_N_per_m": -0.1, "outer_atoms_move_out_from_slab_middle_A": {"H": -0.36}}, "structure": {"cell": {"a": 6.6, "b": 7.153, "c": 16}, "sites": [["Pr", "4a", 0.1518, 0.16, 0.2285], ["H", "4a", -0.0198, 0.3476, 0.481], ["H", "4a", 0.0528, 0.7611, 0.5847], ["H", "4a", 0.142, 0.3018, 0.6163], ["H", "4a", 0.1994, 0.5576, 0.9876], ["H", "4a", 0.2103, 0.0059, 0.9113], ["H", "4a", 0.2365, 0.8485, 0.5351], ["H", "4a", 0.2354, 0.7801, 0.4042], ["P", "4a", 0.1452, 0.3997, 0.43], ["P", "4a", 0.1952, 0.3414, 0.6995], ["O", "4a", -0.0046, 0.8737, 0.7514], ["O", "4a", 0.0914, 0.5775, 0.3837], ["O", "4a", 0.1586, 0.4914, 0.1985], ["O", "4a", 0.1765, 0.8246, 0.2304], ["O", "4a", 0.1746, 0.13, 0.9321], ["O", "4a", 0.1727, 0.8406, 0.5904], ["O", "4a", 0.2069, 0.2316, 0.3785]], "relaxed_in": "r²SCAN+rVV10", "starting_structure": "a measured one from the Crystallography Open Database", "slab": {"atoms": 136, "thickness_A": 32.0, "surface_cell": {"a": 6.6, "b": 7.15, "gamma": 90.0}}}, "ground_state": {"method": "r²SCAN+rVV10", "program": "our DFT code", "energy_above_hull_meV_per_atom": 43, "magnetic_order_without_4f_moments": "none"}, "run_times": {"this_property": ["The learned potential PET-OMat, first guess at the structure, which DFT may not use (68 atoms): 20 s on 4 vCPUs (AMD EPYC).", "The learned potential PET-OMat, screening and relaxations of candidate slabs, 6 runs: from 10 s (at most 128 atoms) to 21 min (at most 200 atoms, 5 faces) on 16 vCPUs (AMD EPYC), summing to 48 min.", "Our DFT code, r²SCAN+rVV10 relaxation in a fixed cell, 5 runs (cell with vacuum): from 49 s (68 atoms, 9 k-points, 10 steps) to 4.6 min (136 atoms, 6 k-points, 11 steps) on 16 vCPUs, summing to 14 min.", "Our DFT code, r²SCAN+rVV10 single point, 10 runs: from 13 s (68 atoms, 4 k-points, cell with vacuum) to 2.6 min (204 atoms, 8 k-points, cell with vacuum) on 16 vCPUs (Intel Xeon), summing to 8.9 min.", "Our DFT code, r²SCAN+rVV10 single point with band energies, 4 runs: from 11 s (68 atoms, 12 k-points, bands at 1 k-point) to 5.1 min (204 atoms, 8 k-points, bands at 14 k-points, cell with vacuum) on 16 vCPUs (Intel Xeon), summing to 7.6 min.", "Our DFT code, HSE06 single point (68 atoms, 8 k-points): 1.8 min on 32 vCPUs (Intel Xeon).", "Our DFT code, HSE06 single point, 2 runs (cell with vacuum): 16 min (68 atoms, 4 k-points) and 46 min (136 atoms, 2 k-points) on 16 vCPUs (Intel Xeon).", "Together these used 38 vCPU-hours.", "These runs were for 3 cuts of its faces together."]}}